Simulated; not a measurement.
{"formula": "PdSeO3", "space_group": "C2/m", "property": "infrared spectrum", "method": {"name": "r²SCAN+rVV10, from the harmonic vibrations at Γ and the Born charges, with the response to a field in r²SCAN", "program": "dft", "known_error": "In our tests of r²SCAN on 200 measured infrared and Raman lines of 41 crystals, half of the frequencies were within 1.6% and nine in ten within 7%, soft ones worst, but no intensity was compared with a measurement."}, "notes": ["By symmetry, the optical modes are 7Ag + 5Bg, seen in Raman spectra alone; and 7Au + 8Bu, seen in infrared spectra alone.", "Only a few kinds of bond are examined in naming a mode's motion, so it may also stretch others.", "The lines are at their harmonic, transverse frequencies. Stability away from Γ wasn't calculated. Intensities are areas, averaged over directions and for a mole of the formula as it's written. A relative one has the largest as 100, and is null where symmetry forbids the line. Brackets give the direction of the field that is absorbed. Only the main shares of the kinetic energy are given."], "caution": "The crystal's structure or ground state is in some doubt; see the notes after the results.", "structure": {"cell": {"a": 6.582, "b": 7.082, "c": 7.017, "beta": 117.35}, "sites": [["Pd", "4e", 0.25, 0.25, 0], ["Se", "4i", 0.1691, 0, 0.3556], ["O", "4i", 0.1136, 0, 0.8655], ["O", "8j", 0.2244, 0.3083, 0.7096]], "relaxed_in": "r²SCAN+rVV10", "starting_structure": "a calculated one from the Materials Project"}, "values": {"infrared_active_lines": 15, "strongest_line_cm-1": 732, "its_intensity_km_per_mol": 647, "total_intensity_km_per_mol": 2038, "highest_polar_longitudinal_frequency_cm-1": 830, "lines": [{"frequency_cm-1": 93, "symmetry": "Bg", "relative_intensity": null, "raman_active": true, "kinetic_energy": "O 77%, Se 23%"}, {"frequency_cm-1": 102, "symmetry": "Au (∥ b)", "relative_intensity": 0, "raman_active": false, "kinetic_energy": "Pd 75%"}, {"frequency_cm-1": 125, "symmetry": "Ag", "relative_intensity": null, "raman_active": true, "kinetic_energy": "Se 59%, O 41%", "motion": "shifts SeO₃ groups"}, {"frequency_cm-1": 153, "symmetry": "Au (∥ b)", "relative_intensity": 0, "raman_active": false, "kinetic_energy": "Pd 85%"}, {"frequency_cm-1": 155, "symmetry": "Bu (⊥ b)", "relative_intensity": 3, "raman_active": false, "kinetic_energy": "Pd 65%, Se 30%"}, {"frequency_cm-1": 191, "symmetry": "Au (∥ b)", "relative_intensity": 0, "raman_active": false, "kinetic_energy": "O 76%, Pd 18%", "motion": "turns SeO₃ groups"}, {"frequency_cm-1": 193, "symmetry": "Bg", "relative_intensity": null, "raman_active": true, "kinetic_energy": "Se 54%, O 46%"}, {"frequency_cm-1": 199, "symmetry": "Ag", "relative_intensity": null, "raman_active": true, "kinetic_energy": "Se 69%, O 31%", "motion": "shifts SeO₃ groups"}, {"frequency_cm-1": 220, "symmetry": "Bu (⊥ b)", "relative_intensity": 7, "raman_active": false, "kinetic_energy": "O 78%, Pd 22%", "motion": "turns SeO₃ groups"}, {"frequency_cm-1": 272, "symmetry": "Au (∥ b)", "relative_intensity": 0, "raman_active": false, "kinetic_energy": "Pd 46%, Se 30%, O 24%"}, {"frequency_cm-1": 273, "symmetry": "Ag", "relative_intensity": null, "raman_active": true, "kinetic_energy": "O 66%, Se 34%", "motion": "turns SeO₃ groups"}, {"frequency_cm-1": 277, "symmetry": "Bu (⊥ b)", "relative_intensity": 5, "raman_active": false, "kinetic_energy": "O 53%, Pd 39%"}, {"frequency_cm-1": 298, "symmetry": "Bu (⊥ b)", "relative_intensity": 9, "raman_active": false, "kinetic_energy": "Se 49%, Pd 43%"}, {"frequency_cm-1": 299, "symmetry": "Ag", "relative_intensity": null, "raman_active": true, "kinetic_energy": "O 85%", "motion": "bends SeO₃ groups"}, {"frequency_cm-1": 321, "symmetry": "Bu (⊥ b)", "relative_intensity": 2, "raman_active": false, "kinetic_energy": "O 47%, Pd 28%, Se 26%"}, {"frequency_cm-1": 405, "symmetry": "Bg", "relative_intensity": null, "raman_active": true, "kinetic_energy": "O 95%", "motion": "turns SeO₃ groups"}, {"frequency_cm-1": 472, "symmetry": "Au (∥ b)", "relative_intensity": 0, "raman_active": false, "kinetic_energy": "O 77%, Pd 22%", "motion": "turns SeO₃ groups"}, {"frequency_cm-1": 501, "symmetry": "Ag", "relative_intensity": null, "raman_active": true, "kinetic_energy": "O 97%", "motion": "bends SeO₃ groups"}, {"frequency_cm-1": 508, "symmetry": "Bu (⊥ b)", "relative_intensity": 31, "raman_active": false, "kinetic_energy": "O 88%", "motion": "bends SeO₃ groups"}, {"frequency_cm-1": 601, "symmetry": "Bu (⊥ b)", "relative_intensity": 75, "raman_active": false, "kinetic_energy": "O 89%", "motion": "stretches Se–O antisymmetrically"}, {"frequency_cm-1": 606, "symmetry": "Ag", "relative_intensity": null, "raman_active": true, "kinetic_energy": "O 89%", "motion": "stretches Se–O antisymmetrically"}, {"frequency_cm-1": 611, "symmetry": "Bg", "relative_intensity": null, "raman_active": true, "kinetic_energy": "O 98%", "motion": "bends SeO₃ groups"}, {"frequency_cm-1": 637, "symmetry": "Au (∥ b)", "relative_intensity": 41, "raman_active": false, "kinetic_energy": "O 90%", "motion": "bends SeO₃ groups"}, {"frequency_cm-1": 732, "symmetry": "Au (∥ b)", "relative_intensity": 100, "raman_active": false, "kinetic_energy": "O 84%, Se 16%", "motion": "stretches Se–O antisymmetrically"}, {"frequency_cm-1": 773, "symmetry": "Bg", "relative_intensity": null, "raman_active": true, "kinetic_energy": "O 84%, Se 16%", "motion": "stretches Se–O antisymmetrically"}, {"frequency_cm-1": 803, "symmetry": "Bu (⊥ b)", "relative_intensity": 41, "raman_active": false, "kinetic_energy": "O 90%", "motion": "stretches Se–O symmetrically"}, {"frequency_cm-1": 810, "symmetry": "Ag", "relative_intensity": null, "raman_active": true, "kinetic_energy": "O 91%", "motion": "stretches Se–O"}]}, "ground_state": {"method": "r²SCAN+rVV10", "program": "dft", "energy_above_hull_meV_per_atom": 7, "magnetic_order": "none"}, "notes_on_the_results": {"notes": ["The Born charges, as means over directions and each element's atoms, are 1.45 for Pd, 2.87 for Se and −1.44 for O. A line's dipole needn't follow from the mean Born charges, since their principal values run from 0.20 to 2.57 for Pd, from 1.68 to 3.47 for Se and from −2.71 to −0.32 for O.", "The remaining notes are on the crystal's structure and ground state.", "In our tests on compounds of Rh, Ir, Pd, Pt or Au with oxygen or a halogen, so narrow a gap in r²SCAN+rVV10 was typically 45 to 65% narrower than HSE06's, which may itself be too wide."]}, "run_times": {"this_property": ["r²SCAN+rVV10 finite-difference Γ-point phonons with their ground state (10 atoms, 288 k-points): 2.8 min on 16 vCPUs (AMD EPYC).", "r²SCAN DFPT permittivity and Born charges with their ground state (10 atoms, 288 k-points, further k-points of its own for the field's response): 62 s on 16 vCPUs (AMD EPYC).", "Together these used 61 vCPU-minutes."]}}